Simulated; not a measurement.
{"formula": "TiSn7O16", "space_group": "Immm", "property": "point defect", "of": {"defect": "Ti vacancy"}, "method": {"name": "HSE06 supercell at one k-point, with the atoms held where r²SCAN left them after a search in PBEsol, and corrected for its size", "program": "VASP 6.6.1, with our DFT code for the band gap and the permittivities, and pydefect 0.10.1 for the correction", "known_error": "This sort of defect wasn't checked systematically, but donors' levels deeper than 0.1 eV were 0.3 eV from measured ones on average, and anion vacancies' 0.5 eV; it binds localised holes less deeply than our study in r²SCAN, by up to 2 eV in the widest gaps."}, "notes": ["Charges from +4 to −4 were calculated, in a supercell of 96 atoms whose images lie 9.5 Å apart. There, at one mean-value k-point, away from Γ, VASP relaxed 75 defect structures with PBEsol, and then, with r²SCAN, the best at each charge that the defect held. A relaxation stops, often at its first step in the second functional, once it is predicted to gain under 4 meV more in the first or 8 meV in the second, and that gain is counted. One that runs out of steps may have up to 50 meV left. The size correction (after Kumagai and Oba) uses a static permittivity of 13.3 to 18.1 by axis.", "At a charge of −2 or above, the vacancy's holes can bond the anions around it in many ways. So further starting structures brought those anions together, or moved one towards the empty site. The most promising new structures, if any, were also relaxed in r²SCAN, and count where it finds them clearly lower. A still lower one isn't ruled out.", "Only the nearest neighbours are listed, so longer bonds may be left out.", "In such a compound of Ti, HSE06's gap may be too wide as well as too narrow, and the levels' depths err with it.", "The remaining notes are on the crystal's structure and ground state.", "The gap in r²SCAN is typically 20 to 30% too narrow, by our tests."], "caution": "Some of these results are doubtful; see the notes after them.", "values": {"host_band_gap_eV": 3.39, "stable_charges": null, "transition_levels": [{"charges": "+3/+1", "above_valence_band_eV": null, "below_conduction_band_eV": null}, {"charges": "+1/0", "above_valence_band_eV": 1.12, "below_conduction_band_eV": 2.27}, {"charges": "0/-1", "above_valence_band_eV": 1.96, "below_conduction_band_eV": 1.43}, {"charges": "-1/-3", "above_valence_band_eV": 2.02, "below_conduction_band_eV": 1.37}, {"charges": "-3/-4", "above_valence_band_eV": 2.03, "below_conduction_band_eV": 1.36}]}, "structure": {"cell": {"a": 6.7, "b": 6.708, "c": 12.692}, "sites": [["Ti", "2a", 0, 0, 0], ["Sn", "2c", 0.5, 0.5, 0], ["Sn", "4i", 0, 0, 0.2474], ["Sn", "4j", 0.5, 0, 0.1236], ["Sn", "4j", 0.5, 0, 0.3757], ["O", "4e", 0.2988, 0, 0], ["O", "4f", 0.1955, 0.5, 0], ["O", "8l", 0, 0.1904, 0.1189], ["O", "8l", 0, 0.1944, 0.374], ["O", "8m", 0.3058, 0, 0.2499]], "relaxed_in": "r²SCAN", "starting_structure": "an ordered model of a disordered alloy, made by putting other elements into a structure from the Materials Project or the Crystallography Open Database and relaxing it with the learned potential PET-OMat"}, "ground_state": {"method": "r²SCAN", "program": "our DFT code", "energy_above_hull_meV_per_atom": 15, "magnetic_order": "none"}, "notes_on_the_results": {"notes": ["VASP then ran HSE06 on ten of the defect's structures and on the perfect cell, with the atoms held. Those are the states that were stable in r²SCAN or might become so, and the hybrid hasn't tested any other charge. The valence-band top is the perfect cell's highest level, moved by r²SCAN's step from its k-point to the true top, and the gap of 3.4 eV is HSE06's by our DFT code. These values leave out spin–orbit coupling, which hardly changes the ground state's gap.", "The study in r²SCAN has these doubts. The closed shell at a charge of +2 came out unstable beside a stable open one, from whose structure it wasn't started. So a lower form or spin of it may have been missed, and its energy and levels aren't settled. With the Fermi level at the valence-band top, Sn on Ti's site and a distant vacancy of Sn together may cost less, so there this vacancy may turn into such a pair. By this method a hole also traps itself in the perfect crystal, by 0.30 eV, so no more than the rest of its depth binds it to the defect. The hybrid ran only on its structures, so a level beside a charge of +2 isn't settled here either.", "A hybrid can put a charge's structures and spins in another order than r²SCAN does, and tends to favour bonds between anions. So any other one that r²SCAN had relaxed was to be repeated too, if by r²SCAN's differences of energy it would come within 0.2 eV of being stable in HSE06, or within 0.8 eV where it has more such bonds than r²SCAN's choice. That added two runs, at a charge of +4 and +3. For the charge of +3, a state with one more such bond lies 0.22 eV below the first one that HSE06 ran, and takes its place. r²SCAN had put it 0.09 eV above its own choice.", "As the Fermi level rises through the gap, the defect's charge seems to go from +3 to +1, then 0, then −1, then −3, then −4. (+1/0) lies 1.12 eV above the valence-band top and 2.27 eV below the conduction-band bottom. (0/−1) lies 1.96 eV above the valence-band top and 1.43 eV below the conduction-band bottom. (−1/−3) lies 2.02 eV above the valence-band top and 1.37 eV below the conduction-band bottom. It takes more than one electron at once (negative U), and there the charge −2 lies 0.77 eV higher. (−3/−4) lies 2.03 eV above the valence-band top and 1.36 eV below the conduction-band bottom.", "At a charge of −4, its 6 nearest O (at first 1.98 to 2.00 Å away) move about 0.2 Å outwards. At a charge of −3, with one unpaired electron and 82% of the atoms' spin on one O, its 6 nearest O (at first 1.98 to 2.00 Å away) move by 0.1 to 0.4 Å outwards. At a charge of −1, with one unpaired electron and 90% of the atoms' spin on two O, one O atom nearby moves 1.3 Å, and then has 1 O at 1.36 Å. At a charge of 0, one O atom nearby moves 1.9 Å, into the empty site, and then has 2 O at 1.45 to 1.51 Å. At a charge of +1, with one unpaired electron and 84% of the atoms' spin on two O, one O atom nearby moves 2.1 Å, into the empty site, and then has 2 O at 1.44 Å. At a charge of +3, with one unpaired electron and 79% of the atoms' spin on two O, one O atom nearby moves 1.5 Å, and then has 2 O at 1.41 to 1.51 Å, while one other O atom moves 1.1 Å towards the site, and 5 atoms have between them formed 3 O–O bonds of 1.41 to 1.51 Å.", "At a charge of −1, HSE06 leaves a force of 1.9 eV/Å, net of any in the perfect cell, on an atom, so that state might gain up to some tenths of an eV by relaxing. With self-interaction taken out, the study in r²SCAN traps a hole 2.24 eV from the valence-band top, at a charge of −3. Methods can differ by half an eV or more on such a carrier, even on one structure.", "Separate calculations, on this crystal or similar ones, suggest that, at a charge of +4, +3, +2, +1, 0, −1, −2, −3 or −4, the vacancy may have a lower structure than this search found. So the values that this is estimated to change most aren't given, and others may be off by some tenths of an eV. The other values and notes are for the structures that were found, which may persist behind a barrier that wasn't calculated."]}, "run_times": {"this_property": ["Our DFT code, r²SCAN single point (24 atoms, 32 k-points): 19 s on 4 vCPUs (Intel Xeon).", "Our DFT code, HSE06 single point (24 atoms, 32 k-points): 62 s on 16 vCPUs (AMD EPYC).", "Our DFT code, r²SCAN single point with band energies (24 atoms, 75 k-points, bands at 4 k-points): 23 s on 4 vCPUs (Intel Xeon).", "Our DFT code, r²SCAN DFPT Γ-point phonons, permittivity and Born charges with their ground state (24 atoms, 72 k-points, further k-points of its own for the field's response): 95 s on 16 vCPUs (AMD EPYC).", "pydefect, finite-size charge corrections, 88 runs: 2 to 6 s each on 4 vCPUs, summing to 3.5 min.", "Its runs, timed or not, include those on the perfect crystal, and the semilocal search for the defect's structures."]}}